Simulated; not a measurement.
{"formula": "Pd2TiSn", "space_group": "Fm-3m", "property": "relaxed structure and ground state", "method": {"name": "LDA", "program": "dft", "in_general": "The crystal is relaxed with density functional theory in a plane-wave PAW code, using LDA, the local density approximation, with spin. DFT starts from a learned potential's guess (PET-MAD or PET-OMat) where that lies near the starting structure, and from the starting structure too where the guess goes far. A few collinear magnetic orders are tried wherever a moment survives, and the relaxation keeps the starting symmetry unless such an order lowers it. All this is at 0 K, for perfectly ordered crystals, without zero-point energy, spin–orbit coupling, a Hubbard U or long-range dispersion forces.", "caveats": ["Its PAW files were made for PBE, and in tests two programs' LDA formation energies typically differed by 0.01 eV per atom, and by 0.02 in oxides."]}, "structure": {"cell": {"a": 6.321}, "sites": [["Pd", "8c", 0.25, 0.25, 0.25], ["Ti", "4a", 0, 0, 0], ["Sn", "4b", 0.5, 0.5, 0.5]], "relaxed_in": "LDA", "starting_structure": "a calculated one from the Materials Cloud three-dimensional crystals database, as copied in the data set Massive Atomic Diversity", "before_relaxation": {"space_group": "Fm-3m", "cell": {"a": 6.374}, "sites": [["Pd", "8c", 0.25, 0.25, 0.25], ["Ti", "4a", 0, 0, 0], ["Sn", "4b", 0.5, 0.5, 0.5]]}}, "values": {"volume_Å3_per_atom": 15.79, "density_g_per_cm3": 9.98, "formation_energy_eV_per_atom": -0.636, "band_gap_eV": 0.0, "magnetic_order": "none"}, "notes_on_the_results": {"notes": ["Relaxed Pd₂TiSn: space group Fm-3m, 4 atoms in the primitive cell, 15.79 Å³ per atom, 9.98 g/cm³", "Neighbours: Pd has 4 Ti at 2.74 Å, 4 Sn at 2.74 Å and 6 Pd at 3.16 Å. Ti has 8 Pd at 2.74 Å and 6 Sn at 3.16 Å. Sn has 8 Pd at 2.74 Å and 6 Ti at 3.16 Å.", "Formation energy: −0.636 eV per atom, from fcc Pd (space group Fm-3m), ω-Ti (space group P6/mmm; LDA puts this form 24 meV per atom lower than hcp Ti) and white Sn (space group I4_1/amd; LDA puts this form 18 meV per atom lower than grey Sn).", "Magnetism: no moments. No lower state came from starting with parallel or opposed spins.", "Band gap (LDA): none, so it is a metal. The density of states at the Fermi level, averaged over about 0.1 eV, is 0.60 per eV per atom."]}, "run_times": {"this_calculation": ["LDA single point, 7 runs: from 2 s (4 atoms, 8×8×8 k-mesh, light settings) to 7 s (8 atoms, 256 k-points, spin-polarised, light settings) on 4 vCPUs (AMD EPYC), summing to 29 s.", "LDA relaxation, 2 runs (4 atoms): 3 s (9×9×9 k-mesh, 4 steps) and 5 s (15×15×15 k-mesh, 3 steps) on 4 vCPUs (AMD EPYC).", "LDA single point with band energies (4 atoms, 9×9×9 k-mesh, bands at 132 k-points): 7 s on 4 vCPUs (AMD EPYC).", "Together these used 2.9 vCPU-minutes."]}}